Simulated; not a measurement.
{"formula": "HoRh", "space_group": "Pm-3m", "property": "formation and cohesive energy", "units": {"formation energy": "eV per atom"}, "notes": ["The measured volume is a single paper's, mostly at room temperature, and other papers' can differ from it by 1 or 2%.", "These energies are for 0 K, without zero-point motion, and without spin–orbit coupling unless their method names it.", "The starting structure is a measured one from the Crystallography Open Database, with 2 atoms in the primitive cell.", "Our PAW files hold the 4f electrons of Ho in the core, as those of a trivalent ion, so its 4f moments and levels are left out unless a method treats that shell by name.", "Each ground state has the lowest of a few collinear magnetic orders, which needn't be the real crystal's.", "A method without structure_from relaxed the crystal itself. Its time sums all of its runs on this crystal, with any search of magnetic orders. A method with structure_from starts from that ground state, whose runs its time leaves out, and so does one with relaxed_again_from, which then relaxes the crystal by its own method. Runs on elements and free atoms, which many crystals share, are mostly left out too. Machines differ, so like runs' times can differ severalfold. K-points are counted before symmetry."], "calculated": {"learned potentials": [{"method": "MACE-MPA-0 (a learned potential that was trained on PBE), at its own relaxed structure and not DFT's", "program": "UPET 0.3.1; MACE 0.3.16; ASE 3.30", "values": {"formation energy": -0.916}, "vCPU_hours": 0.13, "longest_run": "The learned potentials MACE-MPA-0, PET-MAD, PET-OMat and PET-OMATPES, relaxation in each (1 atom): 22 s on 4 vCPUs (AMD EPYC)", "time_is_shared_with": ["PET-OMat"]}, {"method": "PET-OMat (a learned potential that was trained on PBE), at its own relaxed structure and not DFT's", "program": "UPET 0.3.1; MACE 0.3.16; ASE 3.30", "values": {"formation energy": -0.882}, "vCPU_hours": 0.13, "longest_run": "The learned potentials MACE-MPA-0, PET-MAD, PET-OMat and PET-OMATPES, relaxation in each (1 atom): 22 s on 4 vCPUs (AMD EPYC)", "time_is_shared_with": ["MACE-MPA-0"]}], "the local density approximation": [{"method": "LDA", "program": "our DFT code", "notes": ["Its PAW files were made for PBE, and in tests two programs' LDA formation energies typically differed by 0.01 eV per atom, and by 0.02 in oxides."], "values": {"formation energy": -0.898}, "volume_above_measured_percent": -5.1, "magnetic_order": "none", "vCPU_hours": 0.023, "longest_run": "Our DFT code, LDA relaxation (2 atoms, 5,488 k-points, 2 steps): 7 s on 4 vCPUs (Intel Xeon)"}], "GGAs": [{"method": "AM05", "program": "VASP 6.6.1", "values": {"formation energy": -0.838}, "volume_above_measured_percent": -1.9, "magnetic_order": "none"}, {"method": "BLYP", "program": "our DFT code", "values": {"formation energy": -0.993}, "volume_above_measured_percent": 7.6, "magnetic_order": "none", "vCPU_hours": 0.03, "longest_run": "Our DFT code, BLYP relaxation (2 atoms, 2,916 k-points, 8 steps): 9 s on 4 vCPUs (AMD EPYC)"}, {"method": "PBE", "program": "VASP 6.6.1", "values": {"formation energy": -0.881}, "volume_above_measured_percent": 2.9, "magnetic_order": "none"}, {"method": "PBE", "program": "our DFT code", "values": {"formation energy": -0.883}, "volume_above_measured_percent": 2.9, "magnetic_order": "none", "vCPU_hours": 0.027, "longest_run": "Our DFT code, PBE relaxation (2 atoms, 5,324 k-points, 4 steps): 10 s on 4 vCPUs (Intel Xeon)"}, {"method": "PBEsol", "program": "our DFT code", "values": {"formation energy": -0.871}, "volume_above_measured_percent": -2.0, "magnetic_order": "none", "vCPU_hours": 0.028, "longest_run": "Our DFT code, PBEsol relaxation (2 atoms, 2,916 k-points, 7 steps): 7 s on 4 vCPUs (AMD EPYC)"}, {"method": "PBEsol", "program": "VASP 6.6.1", "values": {"formation energy": -0.868}, "volume_above_measured_percent": -1.9, "magnetic_order": "none"}, {"method": "revPBE", "program": "our DFT code", "values": {"formation energy": -0.874}, "volume_above_measured_percent": 5.0, "magnetic_order": "none", "vCPU_hours": 0.026, "longest_run": "Our DFT code, revPBE relaxation (2 atoms, 5,324 k-points, 4 steps): 7 s on 4 vCPUs (AMD EPYC)"}, {"method": "RPBE", "program": "our DFT code", "values": {"formation energy": -0.871}, "volume_above_measured_percent": 5.8, "magnetic_order": "none", "vCPU_hours": 0.027, "longest_run": "Our DFT code, RPBE relaxation (2 atoms, 2,916 k-points, 5 steps): 6 s on 4 vCPUs (AMD EPYC)"}], "GGAs with dispersion forces": [{"method": "BEEF-vdW", "program": "VASP 6.6.1", "values": {"formation energy": -0.936}, "volume_above_measured_percent": 4.1, "magnetic_order": "none"}, {"method": "optB86b-vdW", "program": "VASP 6.6.1", "values": {"formation energy": -0.92}, "volume_above_measured_percent": 0.0, "magnetic_order": "none"}, {"method": "optB88-vdW", "program": "VASP 6.6.1", "values": {"formation energy": -0.967}, "volume_above_measured_percent": 1.7, "magnetic_order": "none"}, {"method": "PBE+D3", "program": "our DFT code", "values": {"formation energy": -0.892}, "volume_above_measured_percent": -0.8, "magnetic_order": "none", "vCPU_hours": 0.027, "longest_run": "Our DFT code, PBE+D3 relaxation (2 atoms, 5,488 k-points, 4 steps): 8 s on 4 vCPUs (AMD EPYC)"}, {"method": "rev-vdW-DF2", "program": "VASP 6.6.1", "values": {"formation energy": -0.923}, "volume_above_measured_percent": 0.2, "magnetic_order": "none"}, {"method": "revPBE+D3", "program": "our DFT code", "values": {"formation energy": -0.873}, "volume_above_measured_percent": -2.0, "magnetic_order": "none", "vCPU_hours": 0.033, "longest_run": "Our DFT code, revPBE+D3 relaxation (2 atoms, 5,488 k-points, 4 steps): 11 s on 4 vCPUs (Intel Xeon)"}, {"method": "rVV10", "program": "VASP 6.6.1", "values": {"formation energy": -0.906}, "volume_above_measured_percent": 5.0, "magnetic_order": "none"}, {"method": "vdW-DF-cx", "program": "VASP 6.6.1", "values": {"formation energy": -0.902}, "volume_above_measured_percent": -1.5, "magnetic_order": "none"}, {"method": "vdW-DF2", "program": "VASP 6.6.1", "values": {"formation energy": -1.01}, "volume_above_measured_percent": 10.6, "magnetic_order": "none"}, {"method": "vdW-DF3-opt2", "program": "VASP 6.6.1", "values": {"formation energy": -0.926}, "volume_above_measured_percent": -0.2, "magnetic_order": "none"}, {"method": "BEEF-vdW, with its ensemble's spread", "program": "VASP 6.6.1", "relaxed_again_from": "r²SCAN", "uncertainty_of_the_calculation": {"formation energy": 0.13}, "values": {"formation energy": -0.936}}], "meta-GGAs": [{"method": "LAK", "program": "VASP 6.6.1", "values": {"formation energy": -0.943}, "volume_above_measured_percent": 5.9, "magnetic_order": "none"}, {"method": "MS2", "program": "VASP 6.6.1", "values": {"formation energy": -0.839}, "volume_above_measured_percent": -1.2, "magnetic_order": "none"}, {"method": "OFR2", "program": "VASP 6.6.1", "notes": ["In our tests this functional took one or more elements, which it isn't run on, to energies that seem too low by over 0.1 eV per atom. A compound could do the same."], "values": {"formation energy": -0.889}, "volume_above_measured_percent": -1.1, "magnetic_order": "none"}, {"method": "revTPSS", "program": "VASP 6.6.1", "notes": ["In our tests this functional took one or more elements, which it isn't run on, to energies that seem too low by over 0.1 eV per atom. A compound could do the same."], "values": {"formation energy": -0.833}, "volume_above_measured_percent": -1.1, "magnetic_order": "none"}, {"method": "r²SCAN", "program": "our DFT code", "values": {}, "volume_above_measured_percent": 0.3, "magnetic_order": "none", "vCPU_hours": 0.1, "longest_run": "Our DFT code, r²SCAN relaxation (2 atoms, 2,916 k-points, spin-polarised, 5 steps): 40 s on 4 vCPUs (Intel Xeon)"}, {"method": "r²SCAN", "program": "VASP 6.6.1", "values": {}, "volume_above_measured_percent": 0.8, "magnetic_order": "none"}, {"method": "r²SCAN+D3", "program": "our DFT code", "values": {"formation energy": -0.981}, "volume_above_measured_percent": -1.3, "magnetic_order": "none", "vCPU_hours": 0.081, "longest_run": "Our DFT code, r²SCAN+D3 relaxation (2 atoms, 2,916 k-points, spin-polarised, 5 steps): 26 s on 4 vCPUs (AMD EPYC)"}, {"method": "r²SCAN+D4", "program": "our DFT code", "values": {"formation energy": -0.957}, "volume_above_measured_percent": -0.6, "magnetic_order": "none", "vCPU_hours": 0.1, "longest_run": "Our DFT code, r²SCAN+D4 relaxation (2 atoms, 2,916 k-points, spin-polarised, 5 steps): 43 s on 4 vCPUs (Intel Xeon)"}, {"method": "r²SCAN+rVV10", "program": "our DFT code", "values": {}, "volume_above_measured_percent": -1.1, "magnetic_order": "none", "vCPU_hours": 0.12, "longest_run": "Our DFT code, r²SCAN+rVV10 relaxation (2 atoms, 2,916 k-points, spin-polarised, 5 steps): 30 s on 4 vCPUs (AMD EPYC)"}, {"method": "SCAN", "program": "VASP 6.6.1", "values": {"formation energy": -1.011}, "volume_above_measured_percent": -1.3, "magnetic_order": "none"}], "hybrid functionals": [{"method": "B3LYP", "program": "our DFT code", "values": {"formation energy": -1.2}, "volume_above_measured_percent": 4.6, "magnetic_order": "none", "vCPU_hours": 1.5, "longest_run": "Our DFT code, B3LYP relaxation (2 atoms, 1,024 k-points, 5 steps): 1.9 min on 16 vCPUs (AMD EPYC)"}, {"method": "HSE06", "program": "our DFT code", "values": {"formation energy": -1.083}, "volume_above_measured_percent": 0.5, "magnetic_order": "none", "vCPU_hours": 1.4, "longest_run": "Our DFT code, HSE06 single point (2 atoms, 1,024 k-points, spin-polarised): 96 s on 16 vCPUs (Intel Xeon)"}, {"method": "HSE06+D3", "program": "our DFT code", "values": {"formation energy": -1.137}, "volume_above_measured_percent": -4.7, "magnetic_order": "none", "vCPU_hours": 1.6, "longest_run": "Our DFT code, HSE06+D3 relaxation (2 atoms, 1,024 k-points, 5 steps): 2.1 min on 16 vCPUs (AMD EPYC)"}, {"method": "HSEsol", "program": "our DFT code", "values": {"formation energy": -1.092}, "volume_above_measured_percent": -2.7, "magnetic_order": "none", "vCPU_hours": 1.3, "longest_run": "Our DFT code, HSEsol relaxation (2 atoms, 1,024 k-points, 5 steps): 98 s on 16 vCPUs (AMD EPYC)"}, {"method": "PBE0", "program": "our DFT code", "values": {}, "volume_above_measured_percent": 0.6, "magnetic_order": "none", "vCPU_hours": 1.6, "longest_run": "Our DFT code, PBE0 relaxation (2 atoms, 1,024 k-points, 4 steps): 2.0 min on 16 vCPUs (AMD EPYC)"}, {"method": "r²SCAN0", "program": "our DFT code", "values": {"formation energy": -1.18}, "volume_above_measured_percent": 0.0, "magnetic_order": "ferromagnetic", "vCPU_hours": 2.1, "longest_run": "Our DFT code, r²SCAN0 relaxation (2 atoms, 1,024 k-points, spin-polarised, 4 steps): 2.9 min on 16 vCPUs (AMD EPYC)"}, {"method": "r²SCANh", "program": "our DFT code", "values": {"formation energy": -1.059}, "volume_above_measured_percent": -0.2, "magnetic_order": "none", "vCPU_hours": 1.4, "longest_run": "Our DFT code, r²SCANh relaxation (2 atoms, 1,024 k-points, 4 steps): 2.2 min on 16 vCPUs (Intel Xeon)"}], "the RPA": [{"method": "RPA", "program": "VASP 6.6.1", "structure_from": "r²SCAN", "uncertainty_of_the_calculation": {"formation energy": 0.09}, "notes": ["The RPA's orbitals, r²SCAN's and not PBEsol's, were chosen here partly because they matched measured energies and volumes slightly better, in tests that may have included this crystal."], "values": {"formation energy": -0.89}}]}, "without_a_value": [{"methods": ["HSE06 in VASP"], "why": "Our set-up doesn't run it."}, {"methods": ["r²SCAN in ABINIT"], "why": "Our set-up doesn't run it."}, {"methods": ["r²SCAN-L in VASP"], "why": "Our set-up doesn't run it."}, {"methods": ["AFQMC on cohesion, on r²SCAN in our DFT code"], "why": "Our set-up doesn't run it: AFQMC isn't set up for Ho, for want of an atomic dataset with which its Hartree–Fock and RPA parts are known to be sound."}, {"methods": ["diffusion Monte Carlo on cohesion, on r²SCAN in our DFT code"], "why": "Our set-up doesn't run it: This tool has no energy for a free atom of Ho."}]}